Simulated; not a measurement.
{"formula": "ZnCl2", "space_group": "I-42d", "property": "orbital make-up of the electronic states", "method": {"name": "r²SCAN+rVV10, with Löwdin's projections of the states", "program": "our DFT code", "known_error": "In our tests on 61 crystals, our DFT code and VASP agreed within 0.05 eV on a centre and 1 point on a share nine times in ten, but another choice of orbitals often changes a share by 10 to 60% of itself, and typically moves a centre by 0.1 eV, or by 0.3 for an early metal's d and 0.7 for a metal's p."}, "notes": ["Our DFT code projects the states on free atoms' orbitals, made orthogonal by Löwdin's method, and our own script averages over energy, so counts and shares are approximate.", "A shell's centre is the mean energy of the middle 80% of its filled states, over all its element's atoms, and its marks are the means around their 10% and 90% points. Its count includes its share of the bonds, so a formally empty shell has one too.", "In our tests against measurement (in arXiv:1505.05245 and arXiv:2007.11150), r²SCAN put the d states of Zn and Cd 1.6 to 3.2 eV too high.", "Energies are from the valence-band top, and states are counted down to −17 eV. A shell may have gaps between its marks, so its centre is a mean and needn't be a level. Weight in a distant band can pull a mark far out, and the centre too.", "The shares of the highest filled and the lowest empty state are means over any states that are degenerate with them. Those within 0.3 eV can differ, since a flatter band nearby can outweigh that state.", "The remaining notes are on the crystal's structure and ground state.", "The gap of a halide in r²SCAN+rVV10 is typically 25 to 35% too narrow, by our tests."], "caution": "Some of these results are doubtful; see the notes after them.", "structure": {"cell": {"a": 5.287, "c": 10.303}, "sites": [["Zn", "4a", 0, 0, 0], ["Cl", "8d", 0.2503, 0.25, 0.125]], "relaxed_in": "r²SCAN+rVV10", "starting_structure": "a calculated one from the Materials Project"}, "values": {"filled_shells": {"Zn 3d": {"electrons_per_atom": 10.0, "centre_eV": -4.99, "lower_mark_eV": -5.4, "upper_mark_eV": -3.6}, "Cl 3p": {"electrons_per_atom": 5.6, "centre_eV": -1.63, "lower_mark_eV": -4.4, "upper_mark_eV": -0.4}}, "shares_within_0.3_eV_of_the_valence_band_top_percent": {"Cl 3p": 93, "Zn 3d": 7, "the rest": 1}, "shares_within_0.3_eV_of_the_conduction_band_bottom_percent": {"Cl 3p": 17, "the rest": 83}, "shares_of_the_highest_filled_state_percent": {"Cl 3p": 92, "Zn 3d": 8}, "shares_of_the_lowest_empty_state_percent": {"Cl 3p": 15, "the rest": 85}}, "ground_state": {"method": "r²SCAN+rVV10", "program": "our DFT code", "energy_above_hull_meV_per_atom": 0, "magnetic_order": "none"}, "notes_on_the_results": {"notes": ["The rest of the states lies in shells that aren't named, such as most elements' outer s, or in no orbital, as between the atoms. At the conduction-band bottom it is so large that the named shells are a poor description. Most metals' empty p shells aren't projected on, so their neighbours' counts and shares take in part of that weight."]}, "run_times": {"this_property": ["Our DFT code, r²SCAN+rVV10 single point with density of states (6 atoms, 6×6×6 k-mesh, 12×12×12 k-mesh for the density of states): 13 s on 16 vCPUs (AMD EPYC)."]}}